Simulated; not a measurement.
{"formula": "Sr3CuTa2O9", "space_group": "C2/m", "property": "phonon spectrum", "method": {"name": "harmonic phonons by finite displacements in r²SCAN", "program": "Our DFT code for the forces and phonopy 4.13 for the interpolation, with our own scripts for the force constants and sums", "known_error": "In our tests of r²SCAN, 11 of 136 crystals with a measured structure had an imaginary mode, and in 7 crystals whose lowest mode was at 20i to 73i cm⁻¹, VASP's lay within 9 cm⁻¹ of it."}, "notes": ["The force constants are from frozen waves at 6 distinct wavevectors, on a superlattice that is at least 11 Å across.", "The LO–TO splitting is from Born charges and ε∞ found by perturbation theory in our DFT code with PBEsol+U, on the crystal as relaxed in PBEsol+U, with a U of 7 eV on Cu, so the longitudinal modes and the highest frequency are less sure than the rest.", "The optical frequencies at Γ are without the shift of the longitudinal modes.", "The zone's boundary is listed only where a wave doubles the cell.", "The dispersion's lines are in the reciprocal axes of the conventional cell, and run from Γ up to the wave that doubles the primitive cell. A point with * is interpolated, which is least sure for the lowest branches, and can make a real mode imaginary. At ζ = 0 the longitudinal modes have their shift for that direction.", "A negative frequency is an imaginary one.", "Wavevectors q are in the reciprocal axes of the conventional cell.", "The values leave out spin–orbit coupling.", "The remaining notes are on the crystal's structure and ground state.", "r²SCAN can choose the wrong magnetic order, or give one to a crystal that really has none."], "caution": "Some of these results are doubtful; see the notes after them.", "values": {"has_imaginary_modes": true, "most_imaginary_frequency_cm-1": -127, "most_imaginary_at": "q = (0, 0, 1/2)", "highest_frequency_cm-1": 879, "optical_frequencies_at_gamma_cm-1": [-63, -30, 38, 43, 85, 86, 89, 91, 96, 99, 101, 113, 114, 119, 130, 172, 183, 209, 212, 212, 220, 238, 238, 242, 243, 272, 297, 364, 365, 405, 410, 421, 429, 528, 579, 581, 622, 657, 660, 688, 845, 872], "highest_longitudinal_frequency_at_gamma_cm-1": 874, "frequencies_at_zone_boundary_cm-1": {"q = (0, 0, 1/2)": [-127, -123, -102, -35, 62, 72, 78, 79, 91, 104, 109, 120, 122, 123, 132, 134, 135, 144, 161, 193, 194, 205, 205, 220, 243, 251, 268, 280, 293, 332, 336, 406, 413, 418, 421, 432, 495, 579, 611, 652, 662, 685, 777, 829, 879], "q = (1, 0, 0)": [-104, 50, 63, 76, 82, 88, 93, 93, 98, 101, 117, 131, 132, 138, 160, 161, 170, 170, 172, 186, 197, 210, 213, 245, 256, 293, 297, 319, 323, 341, 347, 355, 371, 418, 429, 440, 488, 589, 592, 615, 649, 690, 809, 841, 847], "q = (1/2, 1/2, 0)": [-95, 60, 64, 81, 82, 84, 91, 98, 100, 103, 109, 123, 131, 133, 154, 157, 169, 169, 171, 189, 213, 213, 216, 230, 258, 265, 307, 323, 326, 337, 342, 358, 370, 414, 425, 443, 526, 576, 582, 653, 664, 692, 787, 839, 852], "q = (1, 0, 1/2)": [-54, 50, 73, 75, 79, 85, 87, 96, 104, 112, 118, 126, 130, 136, 144, 145, 169, 170, 186, 189, 203, 214, 231, 242, 257, 260, 290, 302, 312, 338, 355, 367, 389, 417, 418, 442, 526, 569, 586, 597, 663, 698, 804, 828, 855], "q = (1/2, 1/2, 1/2)": [49, 60, 78, 79, 80, 83, 85, 91, 93, 107, 107, 121, 128, 138, 152, 156, 160, 173, 183, 187, 205, 206, 227, 234, 251, 264, 289, 302, 306, 343, 358, 364, 375, 415, 416, 436, 525, 573, 605, 634, 669, 689, 776, 837, 857]}, "dispersion_cm-1": {"(ζ, 0, 0)": {"ζ = 0": [-63, -30, 0, 0, 0, 38, 43, 85, 86, 91, 96, 98, 100, 101, 113, 117, 119, 145, 172, 184, 209, 212, 220, 233, 238, 242, 243, 272, 297, 364, 365, 388, 409, 410, 421, 433, 528, 579, 612, 636, 657, 660, 781, 845, 873], "ζ = 1/2*": [-90, 36, 53, 68, 76, 87, 89, 93, 97, 102, 102, 110, 116, 123, 128, 138, 141, 160, 176, 188, 197, 199, 227, 235, 236, 251, 279, 291, 303, 354, 356, 387, 397, 407, 430, 434, 510, 588, 600, 615, 661, 675, 794, 836, 868], "ζ = 1": [-104, 50, 63, 76, 82, 88, 93, 93, 98, 101, 117, 131, 132, 138, 160, 161, 170, 170, 172, 186, 197, 210, 213, 245, 256, 293, 297, 319, 323, 341, 347, 355, 371, 418, 429, 440, 488, 589, 592, 615, 649, 690, 809, 841, 847]}, "(0, ζ, 0)": {"ζ = 0": [-61, -28, 0, 0, 0, 38, 43, 85, 86, 89, 91, 99, 101, 113, 114, 119, 130, 135, 183, 191, 212, 212, 219, 220, 238, 238, 243, 272, 297, 364, 365, 394, 405, 412, 421, 429, 528, 581, 622, 634, 657, 688, 747, 845, 872], "ζ = 1/2*": [-29, 61, 68, 68, 77, 85, 90, 95, 100, 106, 116, 118, 125, 125, 140, 147, 168, 170, 177, 182, 206, 216, 239, 243, 278, 280, 291, 296, 322, 337, 339, 360, 364, 420, 429, 439, 528, 582, 582, 650, 654, 685, 795, 838, 854], "ζ = 1": [-104, 50, 63, 76, 82, 88, 93, 93, 98, 101, 117, 131, 132, 138, 160, 161, 170, 170, 172, 186, 197, 210, 213, 245, 256, 293, 297, 319, 323, 341, 347, 355, 371, 418, 429, 440, 488, 589, 592, 615, 649, 690, 809, 841, 847]}, "(0, 0, ζ)": {"ζ = 0": [-63, -30, 0, 0, 0, 38, 47, 85, 86, 90, 91, 96, 101, 101, 113, 119, 129, 144, 172, 203, 209, 212, 217, 220, 238, 239, 242, 243, 285, 364, 365, 403, 406, 410, 421, 432, 528, 579, 582, 657, 660, 687, 761, 845, 872], "ζ = 1/4*": [-108, -99, -71, -20, 41, 72, 76, 84, 87, 91, 101, 105, 106, 118, 120, 124, 132, 147, 180, 191, 206, 209, 210, 219, 239, 244, 252, 260, 290, 351, 351, 407, 408, 414, 420, 432, 509, 580, 597, 657, 660, 686, 768, 837, 876], "ζ = 1/2": [-127, -123, -102, -35, 62, 72, 78, 79, 91, 104, 109, 120, 122, 123, 132, 134, 135, 144, 161, 193, 194, 205, 205, 220, 243, 251, 268, 280, 293, 332, 336, 406, 413, 418, 421, 432, 495, 579, 611, 652, 662, 685, 777, 829, 879]}}, "density_of_states": {"bin_width_cm-1": 50, "percent_of_modes": [1, 16, 15, 10, 9, 7, 7, 4, 7, 0, 2, 4, 3, 5, 0, 2, 3, 2], "percent_imaginary": 2.5}, "mean_frequency_cm-1": null, "zero_point_energy_meV_per_atom": null, "vibrational_entropy_J_per_K_mol_atoms": null, "isochoric_heat_capacity_J_per_K_mol_atoms": null}, "structure": {"cell": {"a": 9.697, "b": 5.719, "c": 6.972, "beta": 92.62}, "sites": [["Sr", "2a", 0, 0, 0], ["Sr", "4i", 0.3361, 0, 0.3383], ["Cu", "2c", 0, 0, 0.5], ["Ta", "4i", 0.3265, 0, 0.8218], ["O", "2b", 0, 0.5, 0], ["O", "4e", 0.25, 0.25, 0], ["O", "4i", 0.1486, 0, 0.6884], ["O", "8j", 0.1014, 0.2592, 0.3343]], "relaxed_in": "r²SCAN", "starting_structure": "a calculated one from the Alexandria database"}, "ground_state": {"method": "r²SCAN", "program": "our DFT code", "energy_above_hull_meV_per_atom": 17, "magnetic_order": "antiferromagnetic"}, "notes_on_the_results": {"notes": ["There are imaginary modes at 5 of the 6 wavevectors that were calculated. The lowest calculated mode is 127i cm⁻¹ at q = (0, 0, 1/2). It has 100% of its kinetic energy on O. O moves furthest. So the crystal would distort at 0 K, unless zero-point motion prevents it. Heat can make such a structure stable, which harmonic phonons can't show.", "The sums over the modes don't count as values, since they need every mode to be real. With every imaginary mode, which is 2.5% of all, taken as a real one of the same size, the sums over the zone give a mean frequency of 298 cm⁻¹, a zero-point energy of 55.4 meV per atom, and at 298 K an entropy of 26.1 and a heat capacity of 20.3 J/(K·mol of atoms). The lowest gap in the spectrum runs from 443 to 488 cm⁻¹.", "The forces are those of its calculated antiferromagnetic order at 0 K.", "The remaining notes are on the crystal's structure and ground state.", "The crystal's relaxation began in space group P-3m1 with 15 atoms in the primitive cell, and didn't keep that symmetry.", "Without a U, the gap in r²SCAN of a compound with moments on an open d shell can be several times too narrow."]}, "run_times": {"this_property": ["Our DFT code, r²SCAN single point, 131 runs (spin-polarised): from 15 s (30 atoms, 72 k-points) to 89 s (60 atoms, 36 k-points) on 16 vCPUs, summing to 1.8 h.", "Our DFT code, PBEsol+U single point, 2 runs (30 atoms, 24 k-points, spin-polarised): 17 s each on 4 vCPUs (AMD EPYC).", "Our DFT code, PBEsol+U single point (30 atoms, 108 k-points, spin-polarised): 18 s on 16 vCPUs (AMD EPYC).", "Our DFT code, PBEsol+U search for the lowest filling of the orbitals (30 atoms, 12 k-points, spin-polarised, light settings): 1.8 min on 4 vCPUs (AMD EPYC).", "Our DFT code, PBEsol+U relaxation (30 atoms, 24 k-points, spin-polarised, 7 steps): 22 s on 16 vCPUs (AMD EPYC).", "Our DFT code, PBEsol+U single point with band energies, 5 runs (30 atoms, 108 k-points, spin-polarised): from 21 s (bands at 15 k-points) to 46 s (bands at 76 k-points) on 16 vCPUs (AMD EPYC), summing to 2.5 min.", "Our DFT code, PBEsol+U DFPT permittivity and Born charges with their ground state (30 atoms, 45 k-points, further k-points of its own for the field's response, spin-polarised): 2.0 min on 16 vCPUs (AMD EPYC).", "phonopy, phonon spectrum and thermal properties from given force constants (15 atoms): 6 s on 4 vCPUs (AMD EPYC).", "phonopy, phonon density of states from given force constants (15 atoms): 3 s on 4 vCPUs (AMD EPYC).", "phonopy, phonon dispersion from given force constants (15 atoms): 2 s on 4 vCPUs (AMD EPYC).", "Together these used 30 vCPU-hours."]}}